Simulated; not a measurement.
{"formula": "CuBe2GaTe4", "space_group": "I-42m", "property": "Seebeck coefficient against doping and temperature", "of": {"carriers": "electrons"}, "method": {"name": "Boltzmann equation at a constant relaxation time, on r²SCAN's bands with spin–orbit coupling and without rVV10", "program": "The DFT code and BoltzTraP2 26.3.1", "known_error": "In our tests on 18 doped crystals with gaps under 1 eV in r²SCAN, it missed 76 measured coefficients by 24 μV/K in the median, and nine in ten by under 100."}, "notes": ["BoltzTraP2 interpolated the bands from 140 k-points that symmetry leaves distinct, and misses further points near the edges by about 1 meV.", "Each mass is that of one parabolic band with as many electrons and the same conductivity or Seebeck coefficient. Those are of the electrons alone, and count the undoped crystal's own among them.", "The values without an axis are for grains of all orientations side by side.", "While one sign of carrier conducts, the coefficient depends on how the relaxation time changes with energy, and not on its length. The second set of values has scattering in proportion to the density of states, which in doped crystals missed measurements by more, nearly always falling short, and sometimes had the wrong sign.", "Doping only moves the Fermi level in the static crystal's bands, which is crude at 10²¹ per cm³. Phonon drag and polarons are left out, and whether the crystal can be so doped or so heated isn't calculated.", "The remaining notes are on the crystal's structure and ground state.", "r²SCAN+rVV10 puts Cu's and Ag's filled d levels too high, so such a compound's gap is typically 0.6 to 1.1 eV too narrow, and can close.", "With spin–orbit coupling a gap in r²SCAN+rVV10 is usually too narrow, so it needn't be nearer the real one than the gap without."], "caution": "Some of these results are doubtful; see the notes after them.", "values": {"net_doping_per_cm3": [1e+18, 1e+19, 1e+20, 1e+21], "seebeck_coefficient_microvolt_per_K": {"300 K": [-362, -176, -53, null], "600 K": [-457, -264, -107, null], "900 K": [-493, -328, -160, null]}, "seebeck_coefficient_with_scattering_by_density_of_states_microvolt_per_K": {"300 K": [-308, -129, -22, null], "600 K": [-396, -204, -50, null], "900 K": [-433, -254, -81, null]}, "seebeck_coefficient_by_axis_microvolt_per_K": {"a": {"300 K": [-362, -177, -54, null], "600 K": [-458, -265, -109, null], "900 K": [-492, -331, -164, null]}, "c": {"300 K": [-360, -175, -52, null], "600 K": [-454, -261, -104, null], "900 K": [-495, -323, -155, null]}}, "conductivity_over_relaxation_time_1e18_per_ohm_m_s": {"300 K": [0.074, 0.72, 6.0, null], "600 K": [0.067, 0.66, 5.7, null], "900 K": [0.063, 0.59, 5.3, null]}, "conductivity_over_relaxation_time_by_axis_1e18_per_ohm_m_s": {"a": {"300 K": [0.067, 0.65, 5.5, null], "600 K": [0.061, 0.6, 5.2, null], "900 K": [0.057, 0.54, 4.9, null]}, "c": {"300 K": [0.09, 0.87, 7.0, null], "600 K": [0.08, 0.78, 6.6, null], "900 K": [0.073, 0.69, 6.0, null]}}, "undoped_seebeck_coefficient_microvolt_per_K": {"600 K": -44, "900 K": -16}, "undoped_seebeck_coefficient_with_scattering_by_density_of_states_microvolt_per_K": {"600 K": -188, "900 K": -202}, "undoped_seebeck_coefficient_by_axis_microvolt_per_K": {"a": {"600 K": 28, "900 K": 31}, "c": {"600 K": -177, "900 K": -102}}, "undoped_conductivity_over_relaxation_time_1e18_per_ohm_m_s": {"600 K": 0.00051, "900 K": 0.017}, "undoped_conductivity_over_relaxation_time_by_axis_1e18_per_ohm_m_s": {"a": {"600 K": 0.0005, "900 K": 0.017}, "c": {"600 K": 0.00054, "900 K": 0.018}}, "undoped_carriers_of_each_sign_per_cm3": {"600 K": 4100000000000000.0, "900 K": 1.6e+17}, "fermi_level_above_the_conduction_band_bottom_eV": {"300 K": [-0.04, 0.03, 0.19, null], "600 K": [-0.15, -0.02, 0.17, null], "900 K": [-0.27, -0.09, 0.14, null]}, "conductivity_mass_in_electron_masses": {"300 K": [0.38, 0.39, 0.47, null], "600 K": [0.42, 0.43, 0.5, null], "900 K": [0.47, 0.48, 0.53, null]}, "seebeck_mass_in_electron_masses": {"300 K": [0.36, 0.36, 0.39, null], "600 K": [0.38, 0.38, 0.42, null], "900 K": [0.42, 0.42, 0.48, null]}, "highest_power_factor_over_relaxation_time_1e10_W_per_m_K2_s": {"300 K": 3.3, "600 K": 13, "900 K": 25}, "doping_at_that_power_factor_per_cm3": {"300 K": 7e+20, "600 K": 8e+20, "900 K": 9e+20}, "seebeck_coefficient_at_that_power_factor_microvolt_per_K": {"300 K": -34, "600 K": -64, "900 K": -87}, "with_a_coefficient_of_at_least_100_microvolt_per_K": {"highest_power_factor_over_relaxation_time_1e10_W_per_m_K2_s": {"300 K": 2.3, "600 K": 6.5, "900 K": 22}, "doping_at_that_power_factor_per_cm3": {"300 K": 2e+19, "600 K": 7e+19, "900 K": 5e+20}, "seebeck_coefficient_at_that_power_factor_microvolt_per_K": {"300 K": -136, "600 K": -125, "900 K": -100}}, "gap_of_these_bands_eV": 0.87}, "structure": {"cell": {"a": 5.818, "c": 11.63}, "sites": [["Cu", "2a", 0, 0, 0], ["Be", "4d", 0, 0.5, 0.25], ["Ga", "2b", 0, 0, 0.5], ["Te", "8i", 0.2443, 0.2443, 0.1332]], "relaxed_in": "r²SCAN+rVV10", "starting_structure": "a calculated one, made by putting other elements into a structure from the Materials Project or the Crystallography Open Database and relaxing it with the learned potential PET-OMat"}, "ground_state": {"method": "r²SCAN+rVV10", "program": "dft", "energy_above_hull_meV_per_atom": 18, "magnetic_order": "none"}, "notes_on_the_results": {"notes": ["The undoped crystal's own electrons and holes change the coefficient by 10 μV/K or more up to 10¹⁸ per cm³ at 900 K, and the second set's often at heavier doping and lower temperature too. Those values hang on the gap, and on giving electrons and holes the same relaxation time. r²SCAN usually makes a gap too narrow. HSE06 gives these bands a gap of 1.37 eV.", "The bands have a gap of 0.87 eV, against a gap of 1.08 eV without spin–orbit coupling.", "Within 0.3 eV of their bottom, the conduction bands have minima at the zone-boundary point k = (0, 0, 1) (one valley). Here k is in the reciprocal axes of the conventional cell. Valleys with a barrier of under 15 meV between them count as one.", "The undoped values hang on the gap, and the coefficient above all on the assumption that electrons and holes have the same relaxation time. At 600 K they hold only for a perfect crystal, since a real one's defects can outnumber so few carriers. At 300 K the gap is too wide for the sums to give them.", "A null Seebeck coefficient at one doping is where the Fermi level would lie over 0.5 eV beyond the gap, which wasn't calculated.", "The highest power factor is sought among the dopings of 10¹⁷ to 10²¹ per cm³ that give the coefficient the carriers' own sign, and leave the Fermi level within 0.5 eV of the gap. At 300, 600 and 900 K it is still rising at one of those limits. At 300, 600 and 900 K its coefficient is under 100 μV/K in size, so the carriers' own conduction of heat would leave a poor thermoelectric."]}, "run_times": {"this_property": ["r²SCAN single point, 2 runs (8 atoms): 9 s (75 k-points) and 18 s (200 k-points) on 4 vCPUs (AMD EPYC).", "r²SCAN single point with band energies, 2 runs (8 atoms, 75 k-points): 14 s (bands at 16 k-points) and 19 s (bands at 49 k-points) on 4 vCPUs (AMD EPYC).", "r²SCAN+SOC single point with band energies, 3 runs (8 atoms, 75 k-points): from 16 s (bands at 27 k-points) to 37 s (bands at 93 k-points) on 16 vCPUs (AMD EPYC), summing to 76 s.", "r²SCAN+SOC single point with band energies (8 atoms, 75 k-points, bands at 3 k-points): 26 s on 4 vCPUs (AMD EPYC).", "BoltzTraP2, band interpolation and Boltzmann transport (8 atoms, 12 bands, 140 irreducible k-points): 15 s on 4 vCPUs (AMD EPYC).", "BoltzTraP2, band interpolation and search for valleys (8 atoms, 12 bands, 140 irreducible k-points): 13 s on 4 vCPUs (AMD EPYC).", "Together these used 28 vCPU-minutes."]}}